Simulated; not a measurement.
{"formula": "GaAlTe3", "space_group": "Cc", "property": "spin–orbit splittings at the band edges", "method": {"name": "r²SCAN with spin–orbit coupling", "program": "dft", "known_error": "In our tests on 11 semiconductors with no atom heavier than tellurium, r²SCAN's split-off energies were typically 5% under the measured ones (in Carrier and Wei, arXiv:cond-mat/0403409), while its gaps are usually too narrow, and its spin splittings have had only one test against measurement (Sakano et al., arXiv:1205.3005)."}, "notes": ["The bands, and so the gap, were made self-consistent with spin–orbit coupling, with no atom moved.", "Coordinates of k are in the reciprocal axes of the conventional cell.", "The remaining notes are on the crystal's structure and ground state.", "Without spin–orbit coupling, a narrow gap in r²SCAN+rVV10 of a compound of Sb, Te, Hg or Tl can be too wide as well as too narrow.", "With spin–orbit coupling a gap in r²SCAN+rVV10 is usually too narrow, so it needn't be nearer the real one than the gap without."], "caution": "Some of these results are doubtful; see the notes after them.", "values": {"r²SCAN_gap_without_the_coupling_eV": 1.01, "r²SCAN_gap_with_the_coupling_eV": 0.86, "valence_top_at": "near k = (0, 0.04, 0)", "conduction_bottom_at": "near k = (0.36, 1, −0.34)", "valence_spin_splitting_meV": 9, "valence_spin_splitting_coefficient_α_eV_Å": 0.22, "conduction_spin_splitting_meV": 15}, "structure": {"cell": {"a": 7.243, "b": 12.686, "c": 7.218, "beta": 108.55}, "sites": [["Ga", "4a", 0, 0.2505, 0], ["Al", "4a", 0.0284, 0.0866, 0.5042], ["Te", "4a", 0.3623, 0.4225, 0.6183], ["Te", "4a", 0.3894, 0.2375, 0.1119], ["Te", "4a", 0.3994, 0.083, 0.6456]], "relaxed_in": "r²SCAN+rVV10", "starting_structure": "a calculated one, made by putting other elements into a structure from the Materials Project or the Crystallography Open Database and relaxing it with the learned potential PET-OMat"}, "ground_state": {"method": "r²SCAN+rVV10", "program": "dft", "energy_above_hull_meV_per_atom": 2, "magnetic_order": "none"}, "notes_on_the_results": {"notes": ["Without the coupling, the valence edge at Γ has three levels within 492 meV. With it, the second pair of levels there lies 224 meV lower than the first, and the third 785 meV lower. The closest fit to one threefold level has a split-off energy of 561 meV. That doesn't count as a value, since levels so far apart may be unrelated, and fit by chance.", "Without the coupling, the conduction edge isn't a threefold level that lies clear of the other bands, so it gets no split-off energy.", "Spins at the valence edge: the band's two branches lie 9.0 meV apart. The edge lies 0.021 Å⁻¹ from Γ, where time reversal makes them meet, and under 1 meV higher than the band there. Near Γ they part by 2αk, with a linear coefficient α of 0.22 eV Å along [0 1 0], 0.08 along [1 0 2], and next to nothing at right angles to both. The spins keep mostly to one axis, along [3 0 1]. Their component along it makes up 94% of their squared length, with each direction of k weighted by its splitting squared. But the spin–orbit field that splits the branches keeps less to one axis than the spins do, since they follow it more fully along some axes than along others. The field's share, which is the largest α² over the sum of α² along α's three principal axes, is 89%, and counts as the overall share. Rashba's pattern makes up 39% of the spins' squared length, with the same weights.", "Spins at the conduction edge: the band's two branches lie 15 meV apart, with their spins along [0 1 0]. The edge is a valley away from the k-points at which time reversal makes them meet, so it has no linear coefficient. Of such points the band comes nearest to the edge at the zone-boundary point k = (0.5, 0.5, −0.5), 290 meV higher, near which its branches part by 2αk, with α of 0.54 eV Å roughly along [1 0 1], 0.35 roughly along [2 1 −2], and next to nothing at right angles to both."]}, "run_times": {"this_property": ["r²SCAN single point, 2 runs (10 atoms): 13 s (36 k-points) and 28 s (5×5×5 k-mesh) on 4 vCPUs.", "r²SCAN single point with band energies (10 atoms, 36 k-points, bands at 79 k-points): 13 s on 16 vCPUs (AMD EPYC).", "r²SCAN single point with band energies, 3 runs (10 atoms, 36 k-points): from 18 s (bands at 10 k-points) to 29 s (bands at 45 k-points) on 4 vCPUs (AMD EPYC), summing to 69 s.", "r²SCAN+SOC single point with band energies (10 atoms, 36 k-points, with a search for the band edges over many further k-points): 56 s on 16 vCPUs (AMD EPYC).", "Together these used 26 vCPU-minutes."]}}